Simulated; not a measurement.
{"formula": "SrSnN2", "space_group": "I-42d", "property": "orbital make-up of the electronic states", "method": {"name": "r²SCAN, with Löwdin's projections of the states", "program": "our DFT code", "known_error": "In our tests on 61 crystals, our DFT code and VASP agreed within 0.05 eV on a centre and 1 point on a share nine times in ten, but another choice of orbitals often changes a share by 10 to 60% of itself, and typically moves a centre by 0.1 eV, or by 0.3 for an early metal's d and 0.7 for a metal's p."}, "notes": ["Our DFT code projects the states on free atoms' orbitals, made orthogonal by Löwdin's method, and our own script averages over energy, so counts and shares are approximate.", "A shell's centre is the mean energy of the middle 80% of its filled states, over all its element's atoms, and its marks are the means around their 10% and 90% points. Its count includes its share of the bonds, so a formally empty shell has one too.", "What a shell has below the lowest energy that is counted, as in the 2s bands of N, O and F, is left out, so its count can be short.", "Energies are from the valence-band top, and states are counted down to −12 eV, or −17 for Sn 5s. A shell may have gaps between its marks, so its centre is a mean and needn't be a level. Weight in a distant band can pull a mark far out, and the centre too.", "The shares of the highest filled and the lowest empty state are means over any states that are degenerate with them. Those within 0.3 eV can differ, since a flatter band nearby can outweigh that state.", "The empty d shell of Sr is projected on for the shares, and not for the counts.", "The d shell of Sr is wide enough to take in part of the neighbours' states, so its weight in the filled states can be too high.", "These states are calculated without spin–orbit coupling, which would split Sn 5p.", "The remaining notes are on the crystal's structure and ground state.", "The gap in r²SCAN is typically 20 to 30% too narrow, by our tests."], "caution": "Some of these results are doubtful; see the notes after them.", "structure": {"cell": {"a": 5.926, "c": 7.742}, "sites": [["Sr", "4a", 0, 0, 0], ["Sn", "4b", 0, 0, 0.5], ["N", "8d", 0.3167, 0.25, 0.125]], "relaxed_in": "r²SCAN", "starting_structure": "a calculated one from the Alexandria database"}, "values": {"filled_shells": {"Sn 5s": {"electrons_per_atom": 1.0, "centre_eV": -8.13, "lower_mark_eV": -14.5, "upper_mark_eV": -4.4}, "Sn 5p": {"electrons_per_atom": 1.2, "centre_eV": -2.98, "lower_mark_eV": -4.7, "upper_mark_eV": -1.5}, "N 2p": {"electrons_per_atom": 4.5, "centre_eV": -1.85, "lower_mark_eV": -4.8, "upper_mark_eV": -0.6}}, "shares_within_0.3_eV_of_the_valence_band_top_percent": {"N 2p": 92, "Sr 4d": 2, "Sn 5p": 1, "the rest": 5}, "shares_within_0.3_eV_of_the_conduction_band_bottom_percent": {"N 2p": 24, "Sn 5s": 10, "Sr 4d": 1, "the rest": 65}, "shares_of_the_highest_filled_state_percent": {"N 2p": 94, "Sr 4d": 4, "the rest": 2}, "shares_of_the_lowest_empty_state_percent": {"N 2p": 19, "Sn 5s": 10, "the rest": 71}}, "ground_state": {"method": "r²SCAN", "program": "our DFT code", "energy_above_hull_meV_per_atom": 0, "magnetic_order": "none"}, "notes_on_the_results": {"notes": ["The rest of the states lies in shells that aren't named, such as most elements' outer s, or in no orbital, as between the atoms. At the conduction-band bottom it is so large that the named shells are a poor description. Most metals' empty p shells aren't projected on, so their neighbours' counts and shares take in part of that weight."]}, "run_times": {"this_property": ["Our DFT code, r²SCAN single point with density of states, 2 runs (8 atoms, 6×6×6 k-mesh, 13×13×13 k-mesh for the density of states): 9 to 18 s each on 16 vCPUs (AMD EPYC).", "Of these, the runs added for the analysis of the shells (methods run: r²SCAN) used 2.4 vCPU-minutes.", "Of these, the runs added for the analysis of the band edges (methods run: r²SCAN) used 4.8 vCPU-minutes.", "A calculation may also rest on runs that weren't added for it."]}}